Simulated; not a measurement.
{"formula": "MgAt2O6", "space_group": "P2_1", "property": "relaxed structure and formation energy", "method": {"name": "r²SCAN", "program": "our DFT code", "known_error": "On oxides and halides in our tests, it missed measured formation enthalpies by 0.07 eV per atom and volumes by 1% on average."}, "notes": ["A learned potential took the relaxation's first steps, and DFT finished it. No distortion of lower symmetry was looked for, except any that an order of spins or orbitals brings, so the crystal may be unstable against one.", "The values with spin–orbit coupling rest on a further run, with no atom moved. All the others leave it out. In our tests on six compounds, our DFT code and VASP differed by 0.01 eV per atom on average in the coupling's effect on the formation energy.", "The hull is built from a list of measured and predicted phases of these elements, in the same method. Most of those were relaxed by a learned potential and then loosely by DFT, which in a few left the potential's cell as it was.", "A label such as At1 counts that element's sites, in the structure's order.", "Nearly all the compounds of At from which the hull is built are copies of like elements' compounds, so a missing competing phase is likelier than usual.", "Spin–orbit coupling, left out unless a result names it, is strong in At. In our r²SCAN tests it raised four astatides' formation energies by 0.2 eV per At atom, lowered KAtF₄'s by as much, and narrowed the astatides' gaps by up to 0.9 eV.", "Astatine has no stable isotope, so this crystal is radioactive.", "The gap in r²SCAN is typically 20 to 30% too narrow, by our tests.", "With spin–orbit coupling a gap in r²SCAN is usually too narrow, so it needn't be nearer the real one than the gap without."], "structure": {"cell": {"a": 5.483, "b": 4.942, "c": 9.386, "beta": 90.29}, "sites": [["Mg", "2a", 0.2353, 0, 0.2451], ["At", "2a", 0.2615, 0.5291, 0.5648], ["At", "2a", 0.2648, 0.0427, 0.8987], ["O", "2a", 0.0331, 0.2362, 0.3864], ["O", "2a", 0.0925, 0.2771, 0.7611], ["O", "2a", 0.1266, 0.2113, 0.068], ["O", "2a", 0.3652, 0.7802, 0.4132], ["O", "2a", 0.4389, 0.7672, 0.0954], ["O", "2a", 0.4572, 0.7291, 0.7069]], "relaxed_in": "r²SCAN", "before_relaxation": {"source": "a guess, made by putting other elements into another crystal's structure, with its cell estimated from like compounds, by learned potentials and a fit to DFT's volumes", "space_group": "P2_1", "cell": {"a": 5.492, "b": 5.12, "c": 9.398, "beta": 90.5}, "sites": [["Mg", "2a", 0.2308, 0, 0.2444], ["At", "2a", 0.2646, 0.5369, 0.5608], ["At", "2a", 0.2718, 0.0652, 0.8954], ["O", "2a", 0.031, 0.2311, 0.3832], ["O", "2a", 0.0938, 0.2907, 0.7555], ["O", "2a", 0.1292, 0.2107, 0.0688], ["O", "2a", 0.3669, 0.7759, 0.4059], ["O", "2a", 0.4319, 0.7886, 0.0941], ["O", "2a", 0.4737, 0.7237, 0.699]]}}, "values": {"formation_energy_eV_per_atom": -0.99, "energy_above_hull_meV_per_atom": 0, "band_gap_eV": 3.34, "gap_is_direct": false, "least_direct_gap_eV": 3.43, "density_g_per_cm3": 7.05, "volume_Å3_per_atom": 14.13, "magnetic_order": "none", "formation_energy_with_spin_orbit_eV_per_atom": -0.866, "band_gap_with_spin_orbit_eV": 2.21, "least_direct_gap_with_spin_orbit_eV": 2.4, "dimensions_of_bonding": 3, "is_polar": true, "nearest_neighbours_Å": {"At–O": 1.95, "Mg–O": 2.04}, "neighbours": {"Mg": "6 O at 2.04 to 2.14 Å [MgO₆ octahedron, angles 81 to 99°]", "At1": "6 O (3 at 1.97 and 3 at 2.40 to 2.54 Å)", "At2": "5 O (3 at 1.95 to 1.97 and 2 at 2.48 to 2.60 Å)", "O1, O2, O4, O5 and O6": "2 At (1 at 1.97 and 1 at 2.40 to 2.60 Å) and 1 Mg at 2.04 to 2.14 Å", "O3": "1 At at 1.95 Å and 1 Mg at 2.05 Å"}, "lowest_mixture_of_other_formulas": [{"formula": "At2O5", "space_group": "P2_1/c", "share_of_atoms": 0.778, "formation_energy_eV_per_atom": -0.33, "structure_is_by_analogy": true}, {"formula": "MgO", "space_group": "Fm-3m", "share_of_atoms": 0.222, "formation_energy_eV_per_atom": -2.973, "structure_is_from": "the Materials Project"}], "energy_above_that_mixture_meV_per_atom": -73}, "notes_on_the_results": {"notes": ["Through its 6 O, Mg shares edges with 3 At, and corners with 5 At. Through its 6 O, At1 shares edges with 2 Mg, and corners with 2 Mg and 6 At (At–O–At 121 to 128°). Through its 5 O, At2 shares an edge with 1 Mg, and corners with 3 Mg and 4 At (At–O–At 123 to 130°).", "The formation energy is relative to hcp Mg, solid At₂ (a calculated form, as the solid has never been made) and O₂ molecules.", "Another structure of this formula, one built by analogy with a form of MgI₂O₆, in space group P3, lies 28 meV per atom above the crystal.", "The relaxed crystal is itself among the listed phases, one built by analogy with a form of MgI₂O₆.", "No moments survive from a start with parallel spins.", "The band gap is indirect, from a point near k = (0, 0.22, 0) to a point near k = (0, 0.46, 0.05). The least direct gap lies at a point near k = (0.08, 0.28, 0.5). Here k is in the reciprocal axes of the conventional cell."]}, "run_times": {"relaxation_and_ground_state": ["The learned potential PET-MAD, first guess at the structure, which DFT may not use (18 atoms): 16 s on 4 vCPUs (AMD EPYC).", "Our DFT code, r²SCAN single point, 2 runs (18 atoms): 20 s (24 k-points) and 1.9 min (36 k-points, spin-polarised) on 4 vCPUs (Intel Xeon).", "Our DFT code, r²SCAN single point (18 atoms, 150 k-points): 9 s on 16 vCPUs (AMD EPYC).", "Our DFT code, r²SCAN relaxation, 2 runs (18 atoms, 36 k-points): 8 s (2 steps) and 2.8 min (23 steps) on 16 vCPUs.", "Our DFT code, r²SCAN single point with band energies, 2 runs (18 atoms, 36 k-points): 9 s (bands at 41 k-points) and 47 s (bands at 93 k-points) on 16 vCPUs.", "Our DFT code, r²SCAN single point with band energies, 4 runs (18 atoms, 36 k-points): from 41 s (bands at 10 k-points) to 61 s (bands at 24 k-points) on 4 vCPUs (Intel Xeon), summing to 3.5 min.", "Our DFT code, r²SCAN+SOC single point with band energies, 2 runs (18 atoms, 24 k-points): 94 s (bands at 16 k-points) and 8.2 min (with a search for the band edges over many further k-points) on 16 vCPUs.", "Together these used 4.1 vCPU-hours."]}}